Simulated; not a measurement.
{"formula": "Ba3Sr5Cu5Co3O24", "space_group": "P1", "property": "magnetic ground state among collinear orders", "method": {"name": "r²SCAN+U (U = 2.3 eV on Co)", "program": "dft", "known_error": "On oxides and halides with a U in our tests, it told rightly whether a magnet has a net moment or is an antiferromagnet in 158 of 184, missed measured ordered moments by 0.3 μB on average, and gave an order to 10 of 11 that really have none. Its competing phases and elements may have used any of our builds. Put on one zero, their energies agreed within 0.13 meV per atom in nine of ten, but about one magnetic run in fifty ended in another state."}, "notes": ["The moments are spins alone, and a site's is that within a sphere whose radius is about 0.4 of its atom's shortest bond.", "A label such as Cu5 counts that element's sites, in the structure's order."], "caution": "Some of these results are doubtful; see the notes after them.", "structure": {"cell": {"a": 7.763, "b": 7.752, "c": 7.747, "alpha": 89.95, "beta": 89.97, "gamma": 89.99}, "sites": [["Ba", "1a", 0, 0, 0], ["Ba", "1a", 0.0003, 0.4957, 1.0002], ["Ba", "1a", 0.4938, 0.4958, 1.0001], ["Sr", "1a", 0.0037, 0.0014, 0.4949], ["Sr", "1a", 0.0025, 0.4946, 0.495], ["Sr", "1a", 0.4909, 0.0009, 0.4948], ["Sr", "1a", 0.4904, 0.4941, 0.4944], ["Sr", "1a", 0.4916, 0.0013, 0.0019], ["Cu", "1a", 0.2466, 0.2473, 0.7461], ["Cu", "1a", 0.2465, 0.7485, 0.2499], ["Cu", "1a", 0.2473, 0.2473, 0.2495], ["Cu", "1a", 0.2482, 0.7485, 0.7467], ["Cu", "1a", 0.7462, 0.2477, 0.2485], ["Co", "1a", 0.7427, 0.2467, 0.742], ["Co", "1a", 0.7459, 0.7494, 0.7425], ["Co", "1a", 0.7429, 0.7501, 0.2513], ["O", "1a", 0.2495, 0.246, 0.4974], ["O", "1a", 0.2476, 0.4975, 0.2605], ["O", "1a", 0.2479, 0.5, 0.734], ["O", "1a", 0.249, 0.7503, 0.5001], ["O", "1a", 0.2517, 0.9958, 0.7383], ["O", "1a", 0.2521, 0.9983, 0.2561], ["O", "1a", 0.253, 0.2415, 0.9982], ["O", "1a", 0.2533, 0.7548, 0.9962], ["O", "1a", 0.4975, 0.2429, 0.2551], ["O", "1a", 0.4949, 0.7513, 0.2542], ["O", "1a", 0.4951, 0.2437, 0.7419], ["O", "1a", 0.5138, 0.7519, 0.7436], ["O", "1a", 0.7426, 0.2437, 0.9913], ["O", "1a", 0.7439, 0.7514, 0.0135], ["O", "1a", 0.7431, 0.9943, 0.2533], ["O", "1a", 0.7448, 0.0097, 0.7422], ["O", "1a", 0.7451, 0.2468, 0.5006], ["O", "1a", 0.7451, 0.4849, 0.74], ["O", "1a", 0.746, 0.5026, 0.2566], ["O", "1a", 0.7446, 0.7493, 0.4864], ["O", "1a", 0.9786, 0.7479, 0.7394], ["O", "1a", 0.999, 0.2475, 0.7377], ["O", "1a", 0.996, 0.2471, 0.2604], ["O", "1a", 0.9988, 0.7489, 0.2587]], "relaxed_in": "r²SCAN+U (U = 2.3 eV on Co)", "starting_structure": "a calculated one from the Materials Project"}, "values": {"magnetic_order": "antiferromagnetic", "kind_of_order_is_decided_in_this_method": true, "net_moment_μB_per_formula_unit": 0.0, "site_moments_μB": {"Cu5": [0.29, -0.29], "Co1": [2.6, -2.6], "Co2": [2.48, -2.48], "Co3": [2.58, -2.58], "O1": [0.05, -0.05], "O2": [0.04, -0.04], "O3": [0.05, -0.05], "O4": [0.08, -0.08], "O5": [0.06, -0.06], "O6": [0.05, -0.05], "O7": [0.03, -0.03], "O8": [0.04, -0.04], "O9": [0.06, -0.06], "O10": [0.08, -0.08], "O11": [0.09, -0.09], "O12": [0.21, -0.21], "O13": [0.13, -0.13], "O14": [0.24, -0.24], "O15": [0.14, -0.14], "O16": [0.23, -0.23], "O17": [0.16, -0.16], "O18": [0.23, -0.23], "O19": [0.13, -0.13], "O20": [0.24, -0.24], "O21": [0.2, -0.2], "O23": [0.05, -0.05]}, "list_of_orders": [{"order": "the ground state's order (spins opposed in none of the Co2–Co3 pairs at 3.81 Å, none of the Co1–Co2 pairs at 3.86 Å, none at 3.90 Å, none of the Co2–Co3 pairs at 3.94 Å and all of the Co1–Co1 pairs at 7.77 Å)", "energy_meV_per_magnetic_atom": -7.1}, {"order": "parallel spins on Co1, Co2 and Co3 with Cu5 opposed", "energy_meV_per_magnetic_atom": 0}, {"order": "spins opposed in none of the Co2–Co3 pairs at 3.81 Å, all of the Co1–Co2 pairs at 3.86 Å, none at 3.90 Å, none of the Co2–Co3 pairs at 3.94 Å and none of the Co1–Co1 pairs at 7.77 Å", "energy_meV_per_magnetic_atom": 12.5}, {"order": "spins opposed in all of the Co2–Co3 pairs at 3.81 Å, all of the Co1–Co2 pairs at 3.86 Å, all at 3.90 Å, all of the Co2–Co3 pairs at 3.94 Å and none of the Co1–Co1 pairs at 7.77 Å", "energy_meV_per_magnetic_atom": 41}]}, "ground_state": {"method": "r²SCAN+U", "program": "dft", "energy_above_hull_meV_per_atom": 147}, "notes_on_the_results": {"notes": ["By their coarse meshes of k-points, the list's energies can be several meV off.", "Spins are parallel out to 5.55 Å, and opposed in 1/3 of the Co1–Co1 pairs at 7.75 Å and in 1/3 of the Co2–Co2 pairs at 7.75 Å. The spins form alternating (100) layers, 7.8 Å apart. The pairs that O bridges at over 140° are Co–O–Co at 3.81 to 3.94 Å (179 to 180°), all parallel; and Co–O–Cu at 3.82 to 3.92 Å (177 to 180°), all opposed.", "This is the lowest state found from 51 collinear starts. The list's distances and energies, per Co, are from rougher runs with fewer k-points, on the structure relaxed from parallel spins. With the two compared states relaxed and with the full k-points, this state lies 8.4 meV per Co below the state whose large Co spins are parallel. The list leaves out further states, from +36 up.", "The electrons with a U may settle in several states, and this is the lowest that a search found in this cell.", "The crystal comes out as a metal with its U, which suits insulators: a U favours moments, and an order of charges or orbitals that would open a gap can be missed."]}}